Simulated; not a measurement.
{"formula": "C22H20CdN6O10", "space_group": "P-1", "property": "orbital make-up of the electronic states", "method": {"name": "r²SCAN+rVV10, with Löwdin's projections of the states", "program": "our DFT code", "known_error": "In our tests on 61 crystals, our DFT code and VASP agreed within 0.05 eV on a centre and 1 point on a share nine times in ten, but another choice of orbitals often changes a share by 10 to 60% of itself, and typically moves a centre by 0.1 eV, or by 0.3 for an early metal's d and 0.7 for a metal's p."}, "notes": ["Our DFT code projects the states on free atoms' orbitals, made orthogonal by Löwdin's method, and our own script averages over energy, so counts and shares are approximate.", "A shell's centre is the mean energy of the middle 80% of its filled states, over all its element's atoms, and its marks are the means around their 10% and 90% points. Its count includes its share of the bonds, so a formally empty shell has one too.", "In our tests against measurement (in arXiv:1505.05245 and arXiv:2007.11150), r²SCAN put the d states of Zn and Cd 1.6 to 3.2 eV too high.", "Energies are from the valence-band top, and states are counted down to −12 eV, or −17 for Cd 4d. A shell may have gaps between its marks, so its centre is a mean and needn't be a level. Weight in a distant band can pull a mark far out, and the centre too.", "The shares of the highest filled and the lowest empty state are means over any states that are degenerate with them. Those within 0.3 eV can differ, since a flatter band nearby can outweigh that state.", "The rest of the states lies in shells that aren't named, such as most elements' outer s, or in no orbital, as between the atoms. Most metals' empty p shells aren't projected on, so their neighbours' counts and shares take in part of that weight.", "The remaining notes are on the crystal's structure and ground state.", "In a crystal of molecules, the gap in r²SCAN+rVV10 was typically 35 to 45% narrower than by G₀W₀ in our tests."], "caution": "Some of these results are doubtful; see the notes after them.", "structure": {"cell": {"a": 4.775, "b": 7.007, "c": 17.222, "alpha": 94.46, "beta": 90.73, "gamma": 104.43}, "sites": [["Cd", "1a", 0, 0, 0], ["C", "2i", 0.0174, 0.6616, 0.6048], ["C", "2i", 0.036, 0.6135, 0.9017], ["C", "2i", 0.0692, 0.968, 0.6692], ["C", "2i", 0.1202, 0.9829, 0.3823], ["C", "2i", 0.1734, 0.3013, 0.4497], ["C", "2i", 0.1686, 0.3035, 0.1419], ["C", "2i", 0.2488, 0.1201, 0.444], ["C", "2i", 0.3371, 0.3749, 0.2093], ["C", "2i", 0.3833, 0.5557, 0.2622], ["C", "2i", 0.4037, 0.0879, 0.1668], ["C", "2i", 0.4496, 0.0817, 0.5012], ["O", "2i", 0.0771, 0.4494, 0.8753], ["O", "2i", 0.1595, 0.7124, 0.9623], ["O", "2i", 0.2365, 0.6845, 0.2453], ["O", "2i", 0.3724, 0.2211, 0.9404], ["O", "2i", 0.4508, 0.4163, 0.6812], ["N", "2i", 0.1375, 0.7935, 0.6637], ["N", "2i", 0.214, 0.1237, 0.1168], ["N", "2i", 0.4819, 0.2354, 0.2232], ["H", "2i", 0.0773, 0.5218, 0.6032], ["H", "2i", 0.1048, 0.634, 0.1965], ["H", "2i", 0.1722, 0.0736, 0.7168], ["H", "2i", 0.166, 0.8394, 0.3732], ["H", "2i", 0.2656, 0.4126, 0.4965], ["H", "2i", 0.2889, 0.3257, 0.9224], ["H", "2i", 0.3684, 0.7603, 0.7289], ["H", "2i", 0.4884, 0.9587, 0.1618], ["H", "2i", 0.4845, 0.8043, 0.4509], ["H", "2i", 0.4622, 0.7195, 0.0239]], "relaxed_in": "r²SCAN+rVV10", "starting_structure": "a measured one from the Crystallography Open Database"}, "values": {"filled_shells": {"Cd 4d": {"electrons_per_atom": 10.0, "centre_eV": -6.61, "lower_mark_eV": -7.3, "upper_mark_eV": -4.8}, "C 2p": {"electrons_per_atom": 2.6, "centre_eV": -5.38, "lower_mark_eV": -10.4, "upper_mark_eV": -1.1}, "O 2p": {"electrons_per_atom": 4.8, "centre_eV": -3.86, "lower_mark_eV": -8.3, "upper_mark_eV": -1.2}, "N 2p": {"electrons_per_atom": 3.6, "centre_eV": -4.93, "lower_mark_eV": -10.3, "upper_mark_eV": -1.3}, "H 1s": {"electrons_per_atom": 0.6, "centre_eV": -6.69, "lower_mark_eV": -10.4, "upper_mark_eV": -3.3}}, "shares_within_0.3_eV_of_the_valence_band_top_percent": {"C 2p": 85, "N 2p": 13, "O 2p": 1, "the rest": 1}, "shares_within_0.3_eV_of_the_conduction_band_bottom_percent": {"C 2p": 77, "N 2p": 19, "O 2p": 1, "the rest": 3}, "shares_of_the_highest_filled_state_percent": {"C 2p": 87, "N 2p": 12, "O 2p": 1, "the rest": 1}, "shares_of_the_lowest_empty_state_percent": {"C 2p": 75, "N 2p": 20, "O 2p": 1, "the rest": 4}}, "ground_state": {"method": "r²SCAN+rVV10", "program": "our DFT code", "energy_above_hull_meV_per_atom": 179, "magnetic_order": "none"}, "notes_on_the_results": {"notes": ["What a shell has below the lowest energy that is counted, as in the 2s bands of N, O and F, is left out, so its count can be short. That limit may run through a band here, so the marks and centres of C 2p, N 2p and H 1s may depend on it.", "The remaining notes are on the crystal's structure and ground state.", "Its volume ends 7% smaller than in the measured structure from which it began. The calculation leaves out thermal and zero-point expansion."]}, "run_times": {"this_property": ["Our DFT code, r²SCAN+rVV10 single point with density of states (59 atoms, 72 k-points, 384-point k-mesh for the density of states): 2.5 min on 16 vCPUs (AMD EPYC)."]}}